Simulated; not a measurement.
{"formula": "PbCoPuO6", "space_group": "P-31c", "property": "magnetic ordering temperature, exchange couplings and magnons", "method": {"name": "r²SCAN+U (U = 2.3 eV on Co and 1 eV on Pu) fit to collinear orders' energies, with a classical Monte Carlo", "program": "The DFT code and UppASD 6.0.2", "known_error": "Our tests had too few crystals with such spins to give its error."}, "notes": ["The couplings are from the energies of collinear orders, with the relaxed crystal held. 10 runs were made, in cells of up to 36 atoms. The k-meshes have 24 to 48 points.", "The Curie–Weiss temperature is much rougher than an ordering temperature, and can have the wrong sign where couplings compete.", "With the same couplings, quantum spins S would have mean-field and Curie–Weiss temperatures (S + 1)/S times as large as these classical ones.", "With a U the couplings and magnons may still be too strong. Classical spins order too low, which can hide that in the temperature.", "The remaining notes are on the crystal's structure and ground state.", "With spin–orbit coupling a gap in r²SCAN+U is usually too narrow, so it needn't be nearer the real one than the gap without.", "r²SCAN+U can choose the wrong magnetic order, or give one to a crystal that really has none."], "caution": "The crystal's structure or ground state is in some doubt; see the notes after the results.", "structure": {"cell": {"a": 5.13, "c": 10.999}, "sites": [["Pb", "2b", 0, 0, 0], ["Co", "2c", "1/3", "2/3", 0.25], ["Pu", "2d", "2/3", "1/3", 0.25], ["O", "12i", 0.0137, 0.3727, 0.151]], "relaxed_in": "r²SCAN+U (U = 2.3 eV on Co and 1 eV on Pu)", "starting_structure": "a calculated one from the Alexandria database"}, "values": {"neel_temperature_K": null}, "ground_state": {"method": "r²SCAN+U", "program": "dft", "energy_above_hull_meV_per_atom": 178, "magnetic_order": "antiferromagnetic"}, "notes_on_the_results": {"notes": ["Because of the f moments of Pu, none of the figures below is given as a value.", "They are fitted to E = −Σ J e·e over pairs of unit vectors, so a positive J favours parallel spins. There are 3 couplings, out to 8.1 Å, which take in those of longer bonds. The fit misses the energies by 0.04 meV per spin, where those energies span 1.8 meV per spin. So large a misfit could hide weak couplings that matter, so the results are rough. The spins are Pu 1.0 μB, as their shares of the net moment when all are parallel. Spin–orbit coupling is left out, and the functional describes the f moments of Pu badly, so what follows may be far from the truth.", "The chief couplings in meV, each with the first atom's number of such neighbours and how their spins lie: Pu–Pu +0.13 (6 at 5.13 Å, parallel), −0.08 (6 at 6.25 Å, opposed), −0.18 (6 at 8.08 Å, opposed).", "All of one atom's couplings add up to: Pu +2.35 meV. In such a sum each counts as positive where it favours this order. In the model, parallel spins lie 1.6 meV per spin above this order, with the structure held.", "In the model this order is stable against every small turn, so no spiral, canting or other order lies lower.", "In a classical Monte Carlo (UppASD) it orders at 7.8 K, against 9.1 K in mean field. The Curie–Weiss temperature is −3.1 K for these classical spins.", "Magnons, by UppASD's linear spin-wave theory without anisotropy: their band is 5.5 meV wide, and long waves travel at 2.6 km/s in the fastest direction and 2.1 in the slowest.", "The remaining notes are on the crystal's structure and ground state.", "The ground state's moments on plutonium are the spins alone, without the orbital moments that spin–orbit coupling brings. The real moments on plutonium, and their order, may be quite different, or they may vanish."]}, "run_times": {"this_property": ["r²SCAN+U single point, 2 runs (18 atoms, 48 k-points, spin-polarised): 39 to 75 s each on 4 vCPUs (Intel Xeon).", "r²SCAN+U single point, 8 runs (36 atoms, spin-polarised): from 23 s (25 k-points) to 2.8 min (24 k-points) on 16 vCPUs, summing to 9.3 min.", "UppASD, classical Heisenberg Monte Carlo temperature scan with the model's ground state and spin waves (2 spins and 18 couplings per cell, supercells of some thousands of spins): 17 s on 16 vCPUs (AMD EPYC).", "Together these used 2.7 vCPU-hours."]}}